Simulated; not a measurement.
{"title": "Ga in place of Si, by its depth in H-covered 4H-SiC(11-20)", "sort": "surface segregation", "process": "epitaxy on 4H-SiC from the vapour, or its doping, pretreatment or contamination", "equation": "Ga (deep) + Si (shallow) → Ga (shallow) + Si (deep)", "surface": "H-covered 4H-SiC(11-20): the unreconstructed a-plane. Each dangling bond bears H.", "series": [{"series": "surface segregation, as the dopant changes (its sublattice: Si sites; crystal: 4H-SiC; face: (11-20); cover: H)", "what_changes": "the dopant", "here": "Ga"}, {"series": "surface segregation, as the face changes (dopant: Ga; its sublattice: Si sites; crystal: 4H-SiC; cover: H)", "what_changes": "the face", "here": "(11-20)"}], "method": {"slab": "The slab has 8 atomic layers, and was built at the bulk's r²SCAN+rVV10 lattice constants. Its lowest layer is held, as is the underside's ending of H. The top's reconstruction and cover were chosen, and weren't tested against others. The dopant was relaxed from the lattice's sites. No other form, such as an interstitial, was searched for. For this record DFT relaxed all but the 32 held atoms of the slab's 160 (GaSi₆₃C₆₄H₃₂), in a periodic cell of 10.65 by 10.07 Å at 90° (1.07 nm²) that is 25 Å high. Any DFT that went into making the slab beforehand, as for its lattice constants, was done in our DFT code, another plane-wave PAW code.", "dft": "Plane-wave PAW DFT in VASP 6.6.1, with a cutoff of 500 eV, a 2×2 mesh of k-points shifted from Γ by 0.5 and 0.5 of a step, Gaussian smearing of 0.02 eV and a dipole correction. Each gas is one molecule in a box, at the same cutoff. The PAW datasets are VASP's C_GW_new, Ga_d, H_GW and Si, whose projectors are applied in real space on slabs. Structures were converged on r²SCAN+rVV10's own forces, to 0.03 eV/Å unless a doubt says otherwise, by our optimiser, in which a learned potential only chooses the next point. Each energy is then a single point from a fresh start, with its total moment held at a whole number. Where a closed shell on a slab had orbitals that polarise easily, or a narrow gap, a start with opposed moments was tried too, and a triplet if that won, if the gap was narrow or, in r²SCAN+rVV10, if one atom had filled and empty levels close together. A molecule with a small gap was tried at other total moments. Other methods began from r²SCAN+rVV10's moments, and on a slab kept an open shell's total. The lowest state is given, and that search can miss a lower one. The values in HSE06-D3(BJ), rev-vdW-DF2 and RPBE are such single points on r²SCAN+rVV10's structures, and not those methods' own minima or saddles. RPBE has no dispersion term, so can put a state that dispersion binds, as it does a large adsorbed molecule, far too high. Short launches in RPBE start each run, seed its spins, and print the charges of r²SCAN+rVV10's orbitals, which they then hold still. Their energies and forces, of which VASP can warn, aren't used.", "search": "Each slab was relaxed by DFT from the built lattice, with no search for rebuilt forms, so a lower form may exist."}, "known_errors": ["This sort of step missed our check against measurements. Against 6 measured segregation enthalpies on Si(001) and Ge(001), r²SCAN+rVV10 was off by 0.29 eV on average (53% of their mean size), and too low in 4. On the same structures the error was 0.30 eV (53%) in HSE06-D3(BJ), 0.26 eV (47%) in rev-vdW-DF2, 0.28 eV (51%) in RPBE. Of 9 differences over 0.3 eV between those cases, r²SCAN+rVV10 had the right sign in 8, and was off by 0.39 eV (72%) on average. The references are all one laboratory's, from growth that may not have reached equilibrium, and no compound was checked. These checks, and any counts of repeated searches, are from calculations in our DFT code, another code. On our DFT code's structures for 81 cases, VASP's barriers and energies differed from that code's by a mean 0.016 eV in r²SCAN+rVV10 (1.4% of their mean size), by 0.009 eV or less in HSE06-D3(BJ) and RPBE (under 1%), and by 0.031 eV in rev-vdW-DF2 (3%). In the 38 quickest of 64 cases that were repeated whole, r²SCAN+rVV10's values differed by a median 0.013 eV (1%). But three of those searches ended with another path or site, and had values up to fourfold, or 1.5 eV, apart.", "In our DFT code, a finer k-mesh moved barriers and reaction energies by under 0.01 eV on average (under 1%), and by 0.17 eV at most.", "Segregation energies can depend more on the k-mesh than that average, where the dopant gives a carrier. A dopant can also give its carrier to the surface's own states, and its energy then needn't have levelled off by the deep reference's layer. Those tests were in our DFT code.", "Energies are electronic ones, extrapolated to no smearing, with no zero-point, thermal or entropy terms and no spin–orbit coupling. They hold for this slab and coverage, and the slab's size wasn't varied for this case."], "values": [{"quantity": "segregation energy to the top atomic layer", "definition": "The neutral slab's energy with the Ga atom there, less that with it in the fifth atomic layer, so it's negative where the shallower site is favoured. There is one Ga atom to 107 Å² of the face, so neither state is the dilute bulk's. Where a layer has several such sites, the lowest counts. In a covered site the Ga atom starts bonded to that site's H.", "eV": {"r²SCAN+rVV10": 0.14, "HSE06-D3(BJ)": -0.05, "rev-vdW-DF2": 0.14, "RPBE": 0.13}, "agreement": "The slab's 3 methods with dispersion disagree on the sign, and span 0.19 eV, or 136% of r²SCAN+rVV10's value. RPBE, without dispersion, has the same sign as r²SCAN+rVV10."}, {"quantity": "segregation energy to the second atomic layer", "definition": "As for the value before, at this site.", "eV": {"r²SCAN+rVV10": 0.07, "HSE06-D3(BJ)": 0.05, "rev-vdW-DF2": 0.06, "RPBE": 0.06}, "agreement": "The slab's 3 methods with dispersion agree on the sign, and span 0.02 eV. RPBE, without dispersion, has the same sign as r²SCAN+rVV10."}, {"quantity": "segregation energy to the third atomic layer", "definition": "As for the value before, at this site.", "eV": {"r²SCAN+rVV10": -0.01, "HSE06-D3(BJ)": -0.02, "rev-vdW-DF2": -0.01, "RPBE": -0.01}, "agreement": "The slab's 3 methods with dispersion agree on the sign, and span 0.01 eV."}, {"quantity": "segregation energy to the fourth atomic layer", "definition": "As for the value before, at this site.", "eV": {"r²SCAN+rVV10": 0.0, "HSE06-D3(BJ)": 0.0, "rev-vdW-DF2": 0.0, "RPBE": 0.0}, "agreement": "The slab's 3 methods with dispersion span 0.00 eV."}, {"quantity": "segregation energy to the top atomic layer, with that site's H gone to the gas as ½ H₂", "definition": "The energy of the slab with a bare Ga atom in its top layer and of half a H₂ molecule, less that of the wholly covered slab with the Ga atom in the fifth atomic layer.", "eV": {"r²SCAN+rVV10": -0.88, "HSE06-D3(BJ)": -1.32, "rev-vdW-DF2": -0.87, "RPBE": -1.0}, "agreement": "The slab's 3 methods with dispersion agree on the sign, and span 0.45 eV, or 51% of r²SCAN+rVV10's value. RPBE, without dispersion, has the same sign as r²SCAN+rVV10."}], "notes": ["HSE06-D3(BJ)'s values, and any that build on them, are less sure for the state “Ga in the second atomic layer”, the state “Ga in the third atomic layer”, the state “Ga in the fourth atomic layer” and the state “Ga in the fifth atomic layer”, where r²SCAN+rVV10's gap is under 0.3 eV, since exact exchange on so few k-points can open a false gap.", "HSE06-D3(BJ)'s exact exchange is on VASP's coarser grid (PRECFOCK = Fast). "], "states": {"about": "All of these are r²SCAN+rVV10's, unless a key names another method. An atom's number is its place in the cell, and a bonded neighbour is any atom within about 1.3 times the sum of the covalent radii, which at a saddle can be a mere contact. An atom's moment is that within its Voronoi cell. A slab's gap and edges are those of the whole thin slab at its k-points, surface states and underside included, so they aren't the material's own. Those points omit Γ, so they can overstate even the slab's gap, and serve only to compare states. Where a molecule has no bound empty level, its LUMO is a state of its box. The dipole is the whole cell's, and is positive where its positive end is on top. Bader's charges are from VASP's smooth valence density, in basins that critic2 found, and in tests lay up to 0.23 e from those of our DFT code (about 6% of Si's, and 10% of H's). ", "each": [{"state": "Ga in the top atomic layer", "formula": "GaSi₆₃C₆₄H₃₂", "forms_relaxed_by_dft": 2, "bonded_neighbours_Å": {"Ga9": "H159 1.56, C8 1.97, C23 2.01, C11 2.17"}, "bader_charges_e": {"Ga9": 1.18}, "moments_muB": {"cell": 1.0, "C11": 0.44}, "gap_eV": {"r²SCAN+rVV10": 0.36, "HSE06-D3(BJ)": 0.8}, "band_edges_from_the_vacuum_eV": {"r²SCAN+rVV10": {"highest_filled": -5.55, "lowest_empty": -5.19}, "HSE06-D3(BJ)": {"highest_filled": -5.87, "lowest_empty": -5.07}}, "dipole_e_Å": -0.06, "positions_Å": "C8 6.28 4.39 17.97; Ga9 4.40 4.95 18.11; C11 4.46 7.12 17.96; C23 3.52 4.40 16.39; H159 3.64 4.78 19.46"}, {"state": "Ga in the second atomic layer", "formula": "GaSi₆₃C₆₄H₃₂", "forms_relaxed_by_dft": 2, "bonded_neighbours_Å": {"Ga25": "C27 1.99, C7 2.00, C39 2.01, C23 2.05"}, "bader_charges_e": {"Ga25": 1.24}, "moments_muB": {"cell": 1.0, "C23": 0.2}, "gap_eV": {"r²SCAN+rVV10": 0.16, "HSE06-D3(BJ)": 0.42}, "band_edges_from_the_vacuum_eV": {"r²SCAN+rVV10": {"highest_filled": -5.54, "lowest_empty": -5.38}, "HSE06-D3(BJ)": {"highest_filled": -5.87, "lowest_empty": -5.45}}, "dipole_e_Å": -0.11, "positions_Å": "C7 0.77 4.33 18.11; C23 3.66 4.36 16.44; Ga25 1.72 5.04 16.51; C27 1.77 7.02 16.44; C39 0.85 4.36 14.82"}, {"state": "Ga in the third atomic layer", "formula": "GaSi₆₃C₆₄H₃₂", "forms_relaxed_by_dft": 2, "bonded_neighbours_Å": {"Ga41": "C43 1.98, C55 1.99, C23 2.00, C40 2.05"}, "bader_charges_e": {"Ga41": 1.24}, "moments_muB": {"cell": 1.0, "C40": 0.18}, "gap_eV": {"r²SCAN+rVV10": 0.15, "HSE06-D3(BJ)": 0.42}, "band_edges_from_the_vacuum_eV": {"r²SCAN+rVV10": {"highest_filled": -5.46, "lowest_empty": -5.31}, "HSE06-D3(BJ)": {"highest_filled": -5.84, "lowest_empty": -5.42}}, "dipole_e_Å": -0.07, "positions_Å": "C23 3.51 4.36 16.57; C40 6.34 4.36 14.90; Ga41 4.41 5.05 14.92; C43 4.44 7.03 14.90; C55 3.52 4.37 13.27"}, {"state": "Ga in the fourth atomic layer", "formula": "GaSi₆₃C₆₄H₃₂", "forms_relaxed_by_dft": 2, "bonded_neighbours_Å": {"Ga57": "C59 1.98, C71 1.99, C39 1.99, C55 2.04"}, "bader_charges_e": {"Ga57": 1.24}, "moments_muB": {"cell": 1.0, "C55": 0.17}, "gap_eV": {"r²SCAN+rVV10": 0.14, "HSE06-D3(BJ)": 0.41}, "band_edges_from_the_vacuum_eV": {"r²SCAN+rVV10": {"highest_filled": -5.38, "lowest_empty": -5.24}, "HSE06-D3(BJ)": {"highest_filled": -5.78, "lowest_empty": -5.37}}, "dipole_e_Å": -0.01, "positions_Å": "C39 0.85 4.37 15.01; C55 3.68 4.36 13.37; Ga57 1.76 5.05 13.37; C59 1.78 7.03 13.36; C71 0.85 4.37 11.73"}, {"state": "Ga in the fifth atomic layer", "formula": "GaSi₆₃C₆₄H₃₂", "forms_relaxed_by_dft": 2, "bonded_neighbours_Å": {"Ga73": "C75 1.98, C87 1.99, C55 1.99, C72 2.04"}, "bader_charges_e": {"Ga73": 1.24}, "moments_muB": {"cell": 1.0, "C72": 0.16}, "gap_eV": {"r²SCAN+rVV10": 0.14, "HSE06-D3(BJ)": 0.41}, "band_edges_from_the_vacuum_eV": {"r²SCAN+rVV10": {"highest_filled": -5.36, "lowest_empty": -5.22}, "HSE06-D3(BJ)": {"highest_filled": -5.78, "lowest_empty": -5.37}}, "dipole_e_Å": 0.01, "positions_Å": "C55 3.51 4.37 13.47; C72 6.34 4.36 11.82; Ga73 4.42 5.05 11.83; C75 4.44 7.03 11.82; C87 3.52 4.37 10.20"}, {"state": "Ga in the top atomic layer, without that site's H", "formula": "GaSi₆₃C₆₄H₃₁", "forms_relaxed_by_dft": 1, "bonded_neighbours_Å": {"Ga9": "C8 1.93, C11 1.93, C23 1.94, Si26 2.92, Si41 2.94, Si14 2.97, Si29 2.99"}, "bader_charges_e": {"Ga9": 1.19}, "gap_eV": {"r²SCAN+rVV10": 2.86, "HSE06-D3(BJ)": 3.53}, "band_edges_from_the_vacuum_eV": {"r²SCAN+rVV10": {"highest_filled": -5.32, "lowest_empty": -2.45}, "HSE06-D3(BJ)": {"highest_filled": -5.68, "lowest_empty": -2.15}}, "dipole_e_Å": 0.08, "positions_Å": "C8 6.30 4.34 17.99; Ga9 4.55 5.13 17.81; C11 4.43 7.05 17.98; Si14 6.21 7.60 17.97; C23 3.50 4.37 16.36; Si26 7.13 5.03 16.44; Si29 3.54 7.59 16.43; Si41 4.43 5.03 14.87"}, {"state": "H₂ in the gas", "formula": "H₂", "bonded_neighbours_Å": {"H1": "H2 0.74"}, "bader_charges_e": {"H1": 0.0}, "homo_lumo_gap_eV": {"r²SCAN+rVV10": 10.86, "HSE06-D3(BJ)": 11.46}}]}, "run_times": ["r²SCAN+rVV10 relaxation in VASP, with the learned potential PET-MAD choosing the steps, 11 runs (159 to 160 atoms): 511 to 7,641 s each on 32 vCPUs (AMD EPYC, Intel Xeon).", "r²SCAN+rVV10 single point in VASP, after a rough start in RPBE, 11 runs (159 to 160 atoms): 401 to 1,563 s each on 32 vCPUs (AMD EPYC, Intel Xeon).", "r²SCAN+rVV10 relaxation of a molecule in VASP, with the learned potential PET-MAD choosing the steps (2 atoms): 67 s on 8 vCPUs (AMD EPYC).", "r²SCAN+rVV10 single point of a molecule in VASP, after a rough start in RPBE (2 atoms): 107 s on 8 vCPUs (Intel Xeon).", "rev-vdW-DF2 single point in VASP, after a rough start in RPBE, 5 runs (160 atoms): 403 to 795 s each on 32 vCPUs (AMD EPYC).", "RPBE single point in VASP, after a rough start in RPBE, 5 runs (160 atoms): 428 to 696 s each on 32 vCPUs (AMD EPYC, Intel Xeon).", "HSE06-D3(BJ) single point in VASP, after a rough start in RPBE, 6 runs (159 to 160 atoms): 4,208 to 7,253 s each on 32 vCPUs (AMD EPYC).", "rev-vdW-DF2 single point in VASP, after a rough start in RPBE (159 atoms): 383 s on 16 vCPUs (Intel Xeon).", "RPBE single point in VASP, after a rough start in RPBE (159 atoms): 279 s on 16 vCPUs (AMD EPYC).", "rev-vdW-DF2 single point of a molecule in VASP, after a rough start in RPBE (2 atoms): 34 s on 8 vCPUs (AMD EPYC).", "RPBE single point of a molecule in VASP, after a rough start in RPBE (2 atoms): 19 s on 8 vCPUs (AMD EPYC).", "HSE06-D3(BJ) single point of a molecule in VASP, after a rough start in RPBE (2 atoms): 26 s on 8 vCPUs (AMD EPYC)."]}